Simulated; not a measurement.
{"formula": "La6AsP2Se3", "space_group": "C2/m", "property": "relaxed structure and formation energy", "method": {"name": "r²SCAN+rVV10", "program": "dft"}, "notes": ["A learned potential took the relaxation's first steps, and DFT finished it. No distortion of lower symmetry was looked for, except any that an order of spins or orbitals brings, so the crystal may be unstable against one.", "The hull is built from a list of measured and predicted phases of these elements, in the same method. Most of those were relaxed by a learned potential and then loosely by DFT, which in a few left the potential's cell as it was.", "The states at the Fermi level are averaged over about 0.1 eV.", "A label such as La1 counts that element's sites, in the structure's order.", "The formation energy is relative to double hcp La, grey As, black P (measured enthalpies usually start from red P or else from white P, which lies higher) and trigonal Se.", "Our list of phases has no other structure of this formula, so none was compared."], "structure": {"cell": {"a": 18.802, "b": 4.288, "c": 8.638, "beta": 103.72}, "sites": [["La", "4i", 0.1657, 0, 0.0946], ["La", "4i", 0.1706, 0, 0.5744], ["La", "4i", 0.4957, 0, 0.7527], ["As", "2a", 0, 0, 0], ["P", "4i", 0.3331, 0, 0.6665], ["Se", "2c", 0, 0, 0.5], ["Se", "4i", 0.3342, 0, 0.1668]], "relaxed_in": "r²SCAN+rVV10", "before_relaxation": {"source": "a calculated one from the Alexandria database", "space_group": "C2/m", "cell": {"a": 18.862, "b": 4.302, "c": 8.652, "beta": 103.82}, "sites": [["La", "4i", 0.1658, 0, 0.0954], ["La", "4i", 0.1708, 0, 0.574], ["La", "4i", 0.4955, 0, 0.7521], ["As", "2a", 0, 0, 0], ["P", "4i", 0.333, 0, 0.6663], ["Se", "2c", 0, 0, 0.5], ["Se", "4i", 0.3343, 0, 0.1667]]}}, "values": {"formation_energy_eV_per_atom": -2.121, "energy_above_hull_meV_per_atom": 0, "cohesive_energy_eV_per_atom": 5.76, "band_gap_eV": 0.0, "states_at_fermi_level_per_eV_per_atom": 0.39, "unenhanced_sommerfeld_coefficient_mJ_per_K2_per_mol_of_atoms": 0.93, "density_g_per_cm3": 5.93, "volume_Å3_per_atom": 28.19, "magnetic_order": "none", "dimensions_of_bonding": 3, "is_polar": false, "nearest_neighbours_Å": {"La–P": 2.97, "La–As": 3.01, "La–Se": 3.07}, "neighbours": {"La1": "2 P at 2.97 Å, 1 As at 3.03 Å and 3 Se (1 at 3.08 and 2 at 3.11 Å) [LaP₂AsSe₃ octahedron]", "La2": "3 P (1 at 2.97 and 2 at 2.98 Å) and 3 Se (2 at 3.11 and 1 at 3.12 Å) [LaP₃Se₃ octahedron]", "La3": "1 P at 2.97 Å, 2 As at 3.01 Å and 3 Se (2 at 3.07 and 1 at 3.11 Å) [LaPAs₂Se₃ octahedron]", "As": "6 La (4 at 3.01 and 2 at 3.03 Å)", "P": "6 La (4 at 2.97 and 2 at 2.98 Å)", "Se1 and Se2": "6 La at 3.07 to 3.12 Å"}, "lowest_mixture_of_other_formulas": [{"formula": "La2PSe", "space_group": "R-3m", "share_of_atoms": 0.667, "formation_energy_eV_per_atom": -2.127, "structure_is_from": "Alexandria"}, {"formula": "La2AsSe", "space_group": "R-3m", "share_of_atoms": 0.333, "formation_energy_eV_per_atom": -2.109, "structure_is_by_analogy": true}], "energy_above_that_mixture_meV_per_atom": 0}, "notes_on_the_results": {"notes": ["Through its 1 As, 2 P and 3 Se, La1 shares edges with 12 La, and corners with 6 La (La–P/As/Se–La 178 to 180°). Through its 3 P and 3 Se, La2 shares edges with 12 La, and corners with 6 La (La–P/Se–La 178 to 180°). Through its 2 As, 1 P and 3 Se, La3 shares edges with 12 La, and corners with 6 La (La–P/As/Se–La 179 to 180°).", "No lower state came from starting with parallel spins."], "on_the_method": {"known_error": "On compounds with a large volume per atom in our tests, it missed measured formation enthalpies by 0.06 eV per atom and volumes by 1.7% on average. Its competing phases and elements may have used any of our builds. Put on one zero, their energies agreed within 0.13 meV per atom in nine of ten, but about one magnetic run in fifty ended in another state."}}, "run_times": {"relaxation_and_ground_state": ["The learned potential PET-MAD, first guess at the structure, which DFT may not use (12 atoms): 11 s on 4 vCPUs (AMD EPYC).", "r²SCAN+rVV10 single point (12 atoms, 36 k-points, spin-polarised): 23 s on 4 vCPUs (AMD EPYC).", "r²SCAN+rVV10 single point, 4 runs (12 atoms): from 8 s (96 k-points, light settings) to 18 s (288 k-points) on 16 vCPUs (AMD EPYC), summing to 50 s.", "r²SCAN+rVV10 relaxation (12 atoms, 135 k-points, 4 steps): 15 s on 16 vCPUs (AMD EPYC).", "r²SCAN+rVV10 single point with band energies (12 atoms, 135 k-points, bands at 196 k-points): 22 s on 16 vCPUs (AMD EPYC).", "Together these used 25 vCPU-minutes."]}}